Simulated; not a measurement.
{"formula": "PtAlO2", "space_group": "P6_3/mmc", "property": "band gap", "method": {"name": "HSE06, without phonons or spin–orbit coupling, but for the values that name the coupling", "program": "dft", "known_error": "In our tests HSE06 closed several narrow gaps, of up to 0.3 eV, and an optical one of 0.75 eV. A zero can also be false where the real crystal has a lower symmetry."}, "notes": ["The calculation keeps the crystal's symmetry, so it could miss a gap that needs orbitals or charges to order, or atoms to pair."], "structure": {"cell": {"a": 2.825, "c": 12.004}, "sites": [["Pt", "2c", "1/3", "2/3", 0.25], ["Al", "2a", 0, 0, 0], ["O", "4f", "1/3", "2/3", 0.0799]], "relaxed_in": "r²SCAN", "starting_structure": "a calculated one from the Alexandria database"}, "values": {"band_gap_eV": 0.0, "band_gap_with_spin_orbit_eV": 0.0}, "ground_state": {"method": "r²SCAN", "program": "dft", "energy_above_hull_meV_per_atom": 0, "band_gap_eV": 0.0, "band_gap_with_spin_orbit_eV": 0.0, "magnetic_order": "none"}, "notes_on_the_results": {"notes": ["When HSE06 is made self-consistent with spin–orbit coupling, there is still no gap."]}, "run_times": {"this_property": ["HSE06 single point with band energies (8 atoms, 300 k-points, bands at 10 k-points): 20 s on 16 vCPUs (AMD EPYC).", "HSE06 single point (8 atoms, 300 k-points): 11 s on 16 vCPUs (AMD EPYC).", "r²SCAN+SOC single point with band energies (8 atoms, 432 k-points, with a search for the band edges over many further k-points): 7 s on 16 vCPUs (AMD EPYC).", "HSE06+SOC single point with band energies (8 atoms, 300 k-points, bands at 4 k-points): 2.2 min on 16 vCPUs (AMD EPYC).", "Together these used 46 vCPU-minutes."]}}